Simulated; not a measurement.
{"formula": "TiS3", "space_group": "P2_1/m", "property": "point defect", "of": {"defect": "Cl on S's site", "site": ["S", "2e", 0.7381, 0.25, 0.4498]}, "method": {"name": "r²SCAN+rVV10 supercell at one k-point, searched from several starting structures in PBEsol, corrected for its size, and set against HSE06's band edges", "program": "VASP 6.6.1, with our DFT code for the band edges and the permittivity, and pydefect 0.10.1 for the correction", "known_error": "Twenty donors' levels were 0.15 eV from measured ones on average, but the seven deeper than 0.1 eV were 0.4 off and the worst 1.4; formation energies were 0.5 eV off for Schottky and Frenkel pairs, nearly all in halides, and a like calculation of neutral oxygen vacancies was 0.8 eV off."}, "notes": ["Cl₂ is taken as no richer than at 1000 K and 1 bar, and all else is at 0 K.", "A DX centre isn't ruled out, since the search has missed that deep state of charge −1 in other such donors. Only the nearest neighbours are listed, so longer bonds may be left out."], "caution": "Some of these results are doubtful; see the notes after them.", "structure": {"cell": {"a": 4.996, "b": 3.403, "c": 8.818, "beta": 97.44}, "sites": [["Ti", "2e", 0.2155, 0.25, 0.3476], ["S", "2e", 0.0293, 0.25, 0.822], ["S", "2e", 0.6227, 0.25, 0.8254], ["S", "2e", 0.7381, 0.25, 0.4498]], "relaxed_in": "r²SCAN+rVV10", "starting_structure": "a measured one from the Crystallography Open Database"}, "values": {"host_band_gap_eV": 1.09, "stable_charges": [1, 0], "further_charges_may_be_stable": true, "transition_levels": [{"charges": "+1/0", "above_valence_band_eV": 1.0, "below_conduction_band_eV": 0.08, "kind": "shallow donor"}], "formation_energy_with_fermi_level_at_valence_band_top_eV": {"+1": 0.01, "0": 1.01}, "formation_energy_with_fermi_level_in_mid_gap_eV": 0.56, "growth_for_these_energies": {"favours_the_defect": "most", "chemical_potentials_from_elements_at_0_K_eV": {"Cl": -1.28, "S": -0.1}, "in_equilibrium_with": ["solid TiS₂ from the Materials Project", "solid TiCl₄ (structure by analogy)"]}}, "ground_state": {"method": "r²SCAN+rVV10", "program": "our DFT code", "energy_above_hull_meV_per_atom": 0, "magnetic_order": "none"}, "notes_on_the_results": {"notes": ["Charges from +1 to −1 were calculated, in a supercell of 48 atoms whose images lie 9.6 Å apart. There, at one mean-value k-point, away from Γ, VASP relaxed ten defect structures with PBEsol, and then, with r²SCAN+rVV10, the best at each charge that the defect held. A relaxation stops, often at its first step in the second functional, once it is predicted to gain under 4 meV more in the first or 8 meV in the second, and that gain is counted. One that runs out of steps may have up to 50 meV left. The size correction (after Kumagai and Oba) uses a static permittivity of 7 to 21 by axis, from our DFT code's perturbation theory with r²SCAN. That functional gives this crystal a direct gap of only 0.52 eV, so the permittivity is a rough one, from a coarse k-mesh that avoids the points of high symmetry. Of three sites it is on the one that is lowest at a charge of +1, by 1.02 and 1.05 eV in PBEsol. Its other charges were started only there, and on another site its levels may differ.", "Aligned by the mean electrostatic potential, HSE06's valence-band top lies 0.25 eV below r²SCAN+rVV10's, and its conduction-band bottom 0.35 eV above r²SCAN+rVV10's, whose gap is 0.48 eV with the supercell's settings. Unless it is said below, a deep level stays put while those edges move, so its depth changes by that edge's shift.", "The level (+1/0) is shallow: no deeper state of its electron was found by a search that began in PBEsol, and a hydrogen-like model with a calculated band mass of 0.86 free-electron masses binds it by roughly 0.085 eV.", "At a charge of +1, it has 4 Ti at 2.52 to 2.73 Å, where S had 4 Ti at 2.46 to 2.66 Å.", "The remaining notes are on the crystal's structure and ground state.", "Learned potentials relaxed some other structures of this formula and put them higher, and DFT didn't calculate them, so one may still be lower.", "In r²SCAN+rVV10, a gap as narrow as this crystal's is often half the real one, or less."]}, "run_times": {"this_property": ["Our DFT code, r²SCAN single point, 2 runs (8 atoms): 4 s (72 k-points) and 7 s (288 k-points) on 4 vCPUs.", "Our DFT code, r²SCAN single point with band energies, 4 runs (8 atoms, 150 k-points): from 5 s (bands at 4 k-points) to 11 s (bands at 244 k-points) on 4 vCPUs, summing to 31 s.", "Our DFT code, HSE06 single point with band energies (8 atoms, 120 k-points, bands at 2 k-points): 48 s on 16 vCPUs (AMD EPYC).", "Our DFT code, r²SCAN DFPT permittivity and Born charges with their ground state (8 atoms, 70 k-points): 3.3 min on 4 vCPUs (Intel Xeon 6975P-C).", "Our DFT code, r²SCAN DFPT Γ-point phonons with their ground state (8 atoms, 70 k-points): 9.9 min on 4 vCPUs (Intel Xeon 6975P-C).", "pydefect, finite-size charge corrections, 9 runs: 2 s each on 4 vCPUs (AMD EPYC), summing to 18 s.", "Its runs, timed or not, include those on the perfect crystal, and any on an element, but not those behind its hull of competing phases."]}}